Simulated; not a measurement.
{"formula": "MgTiO3", "space_group": "R-3", "property": "point defect", "of": {"defect": "interstitial H"}, "method": {"name": "r²SCAN supercell at one k-point, searched from several starting structures in PBEsol, corrected for its size, and set against HSE06's band edges", "program": "VASP 6.6.1, with our DFT code for the band edges and the permittivity, and pydefect 0.10.1 for the correction", "known_error": "This sort of defect wasn't checked systematically, but donors' levels deeper than 0.1 eV were 0.4 eV from measured ones on average, and anion vacancies' 0.6 eV; formation energies were 0.5 eV off for Schottky and Frenkel pairs, nearly all in halides, and a like calculation of neutral oxygen vacancies was 0.8 eV off."}, "notes": ["Charges from +1 to −1 were calculated, in a supercell of 80 atoms whose images lie 10.1 Å apart. There, at one mean-value k-point, away from Γ, VASP relaxed ten defect structures with PBEsol, and then, with r²SCAN, the best at each charge that the defect held. A relaxation stops, often at its first step in the second functional, once it is predicted to gain under 4 meV more in the first or 8 meV in the second, and that gain is counted. One that runs out of steps may have up to 50 meV left. The size correction (after Kumagai and Oba) uses a static permittivity of 12 to 21 by axis.", "The remaining notes are on the crystal's structure and ground state.", "In a wide-gap oxide of Ti, V, Nb, Ta, Mo or W, the gap in r²SCAN is typically 0 to 15% below the measured edge of absorption, by our tests."], "caution": "Some of these results are doubtful; see the notes after them.", "structure": {"cell": {"a": 5.054, "c": 13.879}, "sites": [["Mg", "6c", 0, 0, 0.1454], ["Ti", "6c", 0, 0, 0.356], ["O", "18f", 0.0177, 0.3717, 0.92]], "relaxed_in": "r²SCAN", "starting_structure": "a measured one from the Crystallography Open Database"}, "values": {"host_band_gap_eV": 5.31, "stable_charges": [1, 0, -1], "transition_levels": [{"charges": "+1/0", "above_valence_band_eV": 4.14, "below_conduction_band_eV": 1.17, "kind": "electron localised at the defect"}, {"charges": "0/-1", "above_valence_band_eV": null, "below_conduction_band_eV": null}], "formation_energy_with_fermi_level_at_valence_band_top_eV": {"+1": -2.2, "0": 1.94, "-1": 6.31}, "formation_energy_with_fermi_level_in_mid_gap_eV": 0.46, "growth_for_these_energies": {"favours_the_defect": "most", "chemical_potentials_from_elements_at_0_K_eV": {"H": -0.71}, "in_equilibrium_with": ["H₂ gas at 1000 K and 1 bar"]}, "unpaired_electrons": {"+1": 0, "0": 1, "-1": 0}, "capture_of_a_carrier": {"charge_before": 0, "captures": "hole", "zero_phonon_line_eV": 4.14, "relaxation_energy_eV": 0.98, "mean_phonon_energy_meV": 75, "huang_rhys_factor": 13.1, "classical_barrier_to_nonradiative_capture_eV": 2.52, "emission_peak_if_radiative_eV": 3.15, "emission_width_at_300_K_eV": 0.68}}, "ground_state": {"method": "r²SCAN", "program": "our DFT code", "energy_above_hull_meV_per_atom": 0, "magnetic_order": "none"}, "notes_on_the_results": {"notes": ["Aligned by the mean electrostatic potential, HSE06's valence-band top lies 0.72 eV below r²SCAN's, and its conduction-band bottom 0.56 eV above r²SCAN's, whose gap is 4.03 eV with the supercell's settings. Unless it is said below, a deep level stays put while those edges move, so its depth changes by that edge's shift.", "At the level (+1/0) the electron is localised on a single Ti (one with 6 O neighbours). Its energy is taken from the orbital that it fills, in the distorted cell with that orbital empty, since r²SCAN would spread it out, and moves with the conduction-band bottom from r²SCAN to HSE06. The level (0/−1) isn't settled, since if the localised electron comes out too deep, it comes out too near the conduction band. The crossing (+1/−1) doesn't depend on that, and lies 4.25 eV above the valence-band top.", "At a charge of +1, it has 1 O at 1.00 Å. At a charge of −1, it has 2 Ti at 1.81 Å and 6 O at 2.18 Å. At a charge of 0 the defect has the localised electron. 62% of its orbital is on one Ti, with 23% on another Ti nearby. The first Ti's 6 bonds to O, of 1.86 to 2.08 Å, lengthen by between 0.01 and 0.08 Å.", "At a charge of 0 the defect can capture a hole from the valence-band top, which frees 4.14 eV. The atoms then move, by 1.5 amu^½ Å in mass-weighted distance, and give 0.98 eV to phonons, so the emission peaks at 3.15 eV. Of that relaxation, 0.35 eV is the correction for the cell's size, mostly for the ions' polarisation beyond it. The motion and its forces are only those within the cell. By the forces that set off that motion, the phonons' mean energy is 75 meV, and so the Huang–Rhys factor is 13. That makes the band 0.64 eV wide at half its height in the cold, and 0.68 eV at 300 K. The two states' parabolas cross 2.5 eV up, which is the classical barrier to capture without light. Any error in HSE06's gap passes into these energies. Stiff modes rule the phonons' mean energy, so the Huang–Rhys factor is a lower bound. The hole is taken from its band's edge, though by this method it first traps itself in this crystal, by 0.70 eV, which would lower the zero-phonon line by as much. In our tests in GaN, this method's emission peaks were 0.15 to 0.9 eV too low.", "By this method an electron also traps itself in the perfect crystal, by 0.71 eV, so no more than the rest of its depth binds it to the defect.", "These numbers aren't settled, and are only for information. Counted from the valence-band top, the runs put the level (0/−1) at 4.37 eV.", "H₂ is taken as no richer than at 1000 K and 1 bar, and all else is at 0 K. Steam and hydrogen's other gaseous compounds are counted only as solids at 0 K, so in a crystal that hydrogen reduces easily the true formation energy is higher. With the Fermi level less than 2.20 eV above the valence-band top its energy is below zero, so it would form until it had pushed the Fermi level back.", "The charge 0 is stable by only 0.11 eV, which is within this method's error, so it may not be stable at all. Only its likeliest places were calculated, so a lower one may have been missed. Only the nearest neighbours are listed, so longer bonds may be left out. In such a compound of Ti, HSE06's gap may be too wide as well as too narrow, and the levels' depths err with it. The edges' error also passes into the formation energies of charged states, and of those with a shallow or localised carrier."]}, "run_times": {"this_property": ["Our DFT code, r²SCAN single point (10 atoms, 98 k-points): 4 s on 4 vCPUs (AMD EPYC).", "Our DFT code, HSE06 single point with band energies (10 atoms, 4×4×4 k-mesh, bands at 4 k-points): 26 s on 16 vCPUs (AMD EPYC).", "Our DFT code, r²SCAN single point with band energies (10 atoms, 6×6×6 k-mesh, bands at 4 k-points): 7 s on 4 vCPUs (AMD EPYC).", "Our DFT code, r²SCAN DFPT Γ-point phonons, permittivity and Born charges with their ground state (10 atoms, 98 k-points, 98-point k-mesh for the density and further k-points of its own for the field's response): 7 s on 16 vCPUs (AMD EPYC).", "pydefect, finite-size charge corrections, 16 runs: 2 to 4 s each on 4 vCPUs, summing to 41 s.", "Its runs, timed or not, include those on the perfect crystal, and any on an element, but not those behind its hull of competing phases."]}}